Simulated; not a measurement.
{"material": "amorphous Zr₀.₆Al₀.₄O₁.₈ on InSb", "family": "amorphous insulators on silicon, germanium and other cubic channels", "design": {"channel": "InSb", "host": "Zr", "guest": "Al", "share": 0.4, "nitrogen": 0}, "what": "band alignment of amorphous Zr₀.₆Al₀.₄O₁.₈ and InSb(001), as the mean of 10 stacks", "method": "A stack is periodic, with two abrupt interfaces on InSb(001), and has no native oxide, interlayer, hydrogen or fixed charge. Both of the channel's faces end in In. The insulator has just enough extra anions to take the electrons of the faces' cut bonds. The insulator was melted and quenched between the faces by the learned potential PET-MAD, with every mass set to 25 u, under restraints that keep the channel whole, its back bonds free of anions, the anions apart and the film unpolarised. Then r²SCAN relaxed it for up to about eight steps at one k-point, with the channel's inner planes held, and lined up the two sides by the potentials at their atoms. The insulator's edges are medians over 6 cells of the glass alone, which PET-MAD quenched and r²SCAN relaxed. They are from PBE0 with 1/ε∞ of exact exchange, in one snapshot of PET-MAD's zero-point and 300 K vibrations. The channel's edges are HSE06's at r²SCAN's lattice, with the valence edge raised as spin–orbit coupling raises r²SCAN's. The code is our DFT code, but for the channel's lattice and spin–orbit shift and the glass's ε∞, which are VASP's. The optical permittivity is from r²SCAN in VASP.", "check_against_measurements": {"summary": "This method failed its check, against internal photoemission from one group on 12 channels and photoemission from seven groups on silicon. Between channels, a change in the insulator's conduction edge over the channel's valence edge was 0.68 eV off (root mean square), where 0.5 was allowed and predicting no change gives 0.70. A change of insulator was 0.69 eV off for electrons, against 0.64, and 0.87 for holes, against 0.92. Without silica, both were about twice as far off as predicting no change. Against internal photoemission, the conduction edges of insulators other than silica lay 0.5 eV too low on silicon, on average, and 0.5 eV too high on germanium. Barriers for holes were 0.7 eV too high on average, and Al₂O₃'s and HfO₂'s on silicon 0.9 to 2.3 eV too high. Nine of the alloy channels weren't compared, SiGe among them. The channel's gap, which the barrier for electrons subtracts, is unchecked, as are the density, the permittivity and the bonds.", "properties": {}}, "caveats": ["The potential feels no long-range field, and it sets where the ions near the interface end up, and so the interface's dipole. Melting eight pairs again in r²SCAN moved their mean barriers by up to 0.7 eV, and the standard errors leave that out.", "A stack has a gap if r²SCAN gives it over 0.3 eV at its one k-point. The others are averaged in, and the mean is unsound if they are the majority.", "By our own rule, a cell is partly crystallised if its cations' strongest Bragg peak is over half a perfect crystal's. Glassy ones have 0.15 to 0.4 of it, and some lie between.", "The hybrid's gaps of these glasses can miss those of real films by about 2 eV either way. Silica's is 9.9 eV against a measured 8.9 (Afanas'ev and Stesmans, 2000)."], "caution": "Some of these results are doubtful; see the notes after them.", "percent_of_stacks_with_a_gap": 100.0, "channel_gap_ev": 0.017, "values": {"electron_barrier_ev": 2.951, "hole_barrier_ev": 3.113, "insulator_gap_ev": 6.08, "density_g_cm3": 4.509, "optical_permittivity": 3.832}, "standard_errors_of_sampling": {"electron_barrier_ev": 0.108, "hole_barrier_ev": 0.084, "insulator_gap_ev": 0.079, "density_g_cm3": 0.056, "optical_permittivity": 0.043}, "standard_deviation_between_stacks_ev": 0.212, "with_the_glass_edges_from": {"r2scan": {"electron_barrier_ev": 2.288, "hole_barrier_ev": 2.03}, "hse06": {"electron_barrier_ev": 2.64, "hole_barrier_ev": 2.788}, "dielectric_dependent_pbe0_at_rest": {"electron_barrier_ev": 3.051, "hole_barrier_ev": 3.24}}, "partly_crystallised_but_counted_with_the_rest": {"stacks": "0 of 10", "cells_of_the_glass": "0 of 6"}, "definitions": "The barrier for holes is the channel's valence edge less the insulator's, and that for electrons is the insulator's conduction edge less the channel's. By our own rule, the glass's valence edge passes over one filled level for every 20 anions, which in oxides usually puts it 0.2 to 0.7 eV under the highest, and with nitrogen can put it further. Its conduction edge passes over up to as many empty levels that are spread over fewer than ten atoms.", "notes_on_the_results": {"caveats": ["The channel has next to no gap in this calculation, and any that the real one has would lower the barrier for electrons."]}, "run_times": ["r²SCAN and HSE06 on the channel's crystal in our DFT code (8 atoms): 59 s on 16 vCPUs (AMD EPYC).", "melt, quench and vibrations of the glass with PET-MAD, 6 runs (112 atoms): 2,454 to 3,212 s each on 4 vCPUs (AMD EPYC).", "r²SCAN relaxation of the glass in our DFT code, 6 runs (112 atoms): 98 to 473 s each on 16 vCPUs (AMD EPYC, Intel Xeon).", "levels of the glass in our DFT code, once with HSE06 and twice with dielectric-dependent PBE0, 6 runs (112 atoms): 279 to 484 s each on 16 vCPUs (AMD EPYC, Intel Xeon).", "melt and quench of the insulator on the channel with PET-MAD, 10 runs (282 atoms): 693 to 4,387 s each on 16 vCPUs (AMD EPYC, Intel Xeon).", "r²SCAN relaxation of the stack in our DFT code, 10 runs (282 atoms): 493 to 1,653 s each on 16 vCPUs (AMD EPYC, Intel Xeon)."]}